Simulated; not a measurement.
{"formula": "NaTiP2O7", "space_group": "P2_1/c", "property": "effective masses", "method": {"name": "r²SCAN+U without spin–orbit coupling or phonons, as the bare bands' conductivity masses, averaged over each edge's carriers at 300 K", "program": "The DFT code and BoltzTraP2 26.3.1"}, "notes": ["A carrier's mass is the harmonic mean over directions.", "The distance to the next band is the least at one k-point, among the states within 0.1 eV of the edge.", "A density-of-states mass is that of one band with both spins which would hold as many carriers.", "The moments are held in their order, which a real crystal may have lost at 300 K. Another order, even of nearly the same energy, can halve or double a heavy mass.", "These masses can depend strongly on the U, and with the same U two codes differed by a quarter in one of our tests. Real carriers in such a crystal may hop as small polarons, which are left out.", "Coordinates of k are in the reciprocal axes of the conventional cell.", "The remaining notes are on the crystal's structure and ground state.", "r²SCAN+U can choose the wrong magnetic order, or give one to a crystal that really has none.", "A U can give moments to a compound with one d electron that really has none, as it does the metal SrVO₃, and VO₂, whose ions really pair."], "caution": "Some of these results are doubtful; see the notes after them.", "structure": {"cell": {"a": 7.408, "b": 7.916, "c": 9.787, "beta": 111.8}, "sites": [["Na", "4e", 0.2158, 0.0216, 0.2108], ["Ti", "4e", 0.2392, 0.0082, 0.7508], ["P", "4e", 0.1729, 0.713, 0.9552], ["P", "4e", 0.4273, 0.2447, 0.0433], ["O", "4e", 0.036, 0.5836, 0.8552], ["O", "4e", 0.1284, 0.607, 0.3969], ["O", "4e", 0.1953, 0.704, 0.1154], ["O", "4e", 0.3172, 0.2171, 0.8796], ["O", "4e", 0.3218, 0.1356, 0.6059], ["O", "4e", 0.3742, 0.6578, 0.939], ["O", "4e", 0.4845, 0.0816, 0.132]], "relaxed_in": "r²SCAN+U (U = 1.4 eV on Ti)", "starting_structure": "a calculated one from the Materials Project"}, "values": {"electron_mass_mₑ": 24, "electron_masses_by_direction_mₑ": {"at 8° from a": 20, "along b": 27, "at 8° from the normal to the ab plane": 28}, "electron_density_of_states_mass_mₑ": 10, "effective_density_of_conduction_states_at_300_K_per_cm3": 8e+20, "conduction_bottom_at": "Γ", "distance_to_the_next_conduction_band_of_its_spin_eV": 0.0, "distance_to_the_conduction_bottom_of_the_other_spin_eV": 0.63, "hole_mass_mₑ": 16, "hole_masses_by_direction_mₑ": {"at 7° from c": 10, "along b": 16, "at 7° from the normal to the bc plane": 29}, "hole_density_of_states_mass_mₑ": 8.5, "effective_density_of_valence_states_at_300_K_per_cm3": 6.2e+20, "valence_top_at": "near k = (0.33, 0, −0.17)", "distance_to_the_next_valence_band_of_its_spin_eV": 0.0, "distance_to_the_valence_top_of_the_other_spin_eV": 2.69}, "ground_state": {"method": "r²SCAN+U", "program": "dft", "energy_above_hull_meV_per_atom": 0, "magnetic_order": "ferromagnetic", "kind_of_order_is_decided_in_this_method": false}, "notes_on_the_results": {"notes": ["The valence band comes within 0.02 eV of its top at Γ too.", "The remaining notes are on the crystal's structure and ground state.", "The magnetic order is undecided, since the lowest states are too close to rank with confidence.", "The gap depends on the order: in r²SCAN+U and on the same k-points, another state, with opposed spins and no net moment, has a gap that is 0.12 eV wider."], "on_the_method": {"known_error": "We have no test on magnets or on bands as narrow as its electrons' and holes', whose masses depend strongly on the functional and the U, and whose real carriers often hop as small polarons."}}, "run_times": {"this_property": ["r²SCAN+U single point with band energies, 6 runs (44 atoms, 72 k-points, spin-polarised): from 36 s (bands at 1 k-point) to 2.9 min (bands at 320 k-points) on 16 vCPUs (AMD EPYC), summing to 10 min.", "BoltzTraP2, band interpolation and Boltzmann transport (44 atoms, 12 bands, 266 irreducible k-points): 7 s on 4 vCPUs (AMD EPYC).", "Together these used 2.7 vCPU-hours."]}}